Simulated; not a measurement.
{"formula": "Pd3Pb2Se2", "space_group": "R-3m", "property": "surface energy and work function", "of": {"face": "(0 1 -1 2)", "termination": "half a plane of PdPb2, with Se at 1.81 Å beneath it as cut"}, "method": {"name": "r²SCAN on a slab", "program": "dft", "known_error": "In our r²SCAN tests, work functions were 0.2 eV too low on average and up to 0.7 (37 faces of 16 crystals), and five elements' mean surface energies within 21% of measurement; compounds' are untested."}, "notes": ["The surface stress is rough: in our test on one face of a metal, it went from 0.8 to 1.9 N/m with the mesh and the thickness.", "The cut leaves half of one plane on each side, and a face that ends in a whole plane can have very different values.", "The cut breaks 13.9 Pd–Pb (2.99 to 3.00 Å), 5.6 Pd–Pd (3.00 Å), 2.8 Pb–Se (3.13 Å) and 2.8 Pd–Se (2.46 Å) bonds per nm², besides 8.4 Pb–Se (3.53 Å) contacts, for the two new faces together.", "The slab is bare and stoichiometric. A learned potential (PET-OMat) chose its cut and starting positions, from which r²SCAN relaxed it. A reconstruction may have been missed, and no other thickness was tried.", "The values leave out spin–orbit coupling.", "The remaining notes are on the crystal's structure and ground state.", "A real form can lie above another if it is made at high pressure or temperature. DFT can also misrank two forms, as r²SCAN puts rutile above anatase, and hcp Co above bcc."], "caution": "The crystal's structure or ground state is in some doubt; see the notes after the results.", "values": {"surface_energy_J_per_m2": 0.71, "work_function_eV": 3.98, "tensile_surface_stress_averaged_over_directions_N_per_m": 0.5, "outer_atoms_move_out_from_slab_middle_A": {"Pd": -0.3, "Pb": -0.36}}, "structure": {"cell": {"a": 6.002, "c": 14.629}, "sites": [["Pd", "9d", 0.5, 0, 0.5], ["Pb", "3a", 0, 0, 0], ["Pb", "3b", 0, 0, 0.5], ["Se", "6c", 0, 0, 0.2863]], "relaxed_in": "r²SCAN", "starting_structure": "a calculated one from the Materials Project", "slab": {"atoms": 56, "thickness_A": 16.9, "surface_cell": {"a": 5.98, "b": 12.0, "gamma": 90.0}}}, "ground_state": {"method": "r²SCAN", "program": "dft", "energy_above_hull_meV_per_atom": 6, "magnetic_order": "none"}, "notes_on_the_results": {"notes": ["Another cut of this face gives 0.79 J/m², as the mean of its two sides.", "The remaining notes are on the crystal's structure and ground state.", "The crystal lies 6 meV per atom above another structure of this formula, one built by analogy with a form of Pd₃Pb₂Te₂, in space group Pmmn."]}, "run_times": {"this_property": ["The learned potential PET-OMat, first guess at the structure, which DFT may not use (7 atoms): 8 s on 4 vCPUs (Intel Xeon).", "The learned potential PET-OMat, screening and relaxations of candidate slabs, 3 runs (at most 112 atoms): from 47 s (1 face) to 4.1 min (12 faces) on 16 vCPUs (Intel Xeon), summing to 5.9 min.", "r²SCAN relaxation in a fixed cell, 4 runs (cell with vacuum): from 71 s (42 atoms, 24 k-points, 6 steps) to 3.0 min (56 atoms, 21 k-points, 6 steps) on 16 vCPUs (AMD EPYC), summing to 7.2 min.", "r²SCAN single point, 7 runs: from 37 s (14 atoms, 756 k-points) to 2.9 min (56 atoms, 50 k-points, cell with vacuum) on 16 vCPUs (AMD EPYC), summing to 9.1 min.", "r²SCAN single point (7 atoms, 1,440 k-points): 1.9 min on 4 vCPUs (AMD EPYC).", "Together these used 6.1 vCPU-hours.", "These runs were for 4 cuts of its faces together."]}}